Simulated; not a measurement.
{"formula": "Mg3GaAl", "space_group": "Immm", "property": "relaxed structure and formation energy", "method": {"name": "r²SCAN", "program": "dft", "known_error": "On alloys and other crystals with few anions or none in our tests, it missed measured formation enthalpies by 0.05 eV per atom and volumes by 1.5% on average. Its competing phases and elements may have used any of our builds. Put on one zero, their energies agreed within 0.13 meV per atom in nine of ten, but about one magnetic run in fifty ended in another state."}, "notes": ["A learned potential took the relaxation's first steps, and DFT finished it. No distortion of lower symmetry was looked for, except any that an order of spins or orbitals brings, so the crystal may be unstable against one.", "The hull is built from a list of measured and predicted phases of these elements, in the same method. Most of those were relaxed by a learned potential and then loosely by DFT, which in a few left the potential's cell as it was.", "The states at the Fermi level are averaged over about 0.1 eV.", "A label such as Mg1 counts that element's sites, in the structure's order.", "The formation energy is relative to hcp Mg, α-Ga and fcc Al.", "Our list of phases has no other structure of this formula, so none was compared."], "caution": "Some of these results are doubtful; see the notes after them.", "values": {"formation_energy_eV_per_atom": -0.034, "energy_above_hull_meV_per_atom": 69, "cohesive_energy_eV_per_atom": 2.35, "band_gap_eV": 0.0, "states_at_fermi_level_per_eV_per_atom": 0.32, "unenhanced_sommerfeld_coefficient_mJ_per_K2_per_mol_of_atoms": 0.75, "density_g_per_cm3": 2.79, "volume_Å3_per_atom": 20.21, "magnetic_order": "none", "dimensions_of_bonding": 3, "is_polar": false, "nearest_neighbours_Å": {"Ga–Al": 2.56, "Mg–Mg": 2.73, "Mg–Ga": 2.74}, "neighbours": {"Mg1": "10 Mg (2 at 2.73 to 2.79 and 8 at 3.40 to 3.47 Å), 2 Ga at 2.74 Å and 2 Al at 2.93 Å", "Mg2": "3 Ga (1 at 2.79 and 2 at 3.18 Å), 8 Mg at 3.01 to 3.47 Å and 3 Al (1 at 3.02 and 2 at 3.17 Å)", "Ga": "2 Al at 2.56 Å and 8 Mg (2 at 2.74, 2 at 2.79 and 4 at 3.18 Å)", "Al": "2 Ga at 2.56 Å (104° apart), 8 Mg (2 at 2.93, 2 at 3.02 and 4 at 3.17 Å) and 1 Al at 3.16 Å"}, "lowest_mixture_of_other_formulas": [{"formula": "Mg5Ga2", "space_group": "Ibam", "share_of_atoms": 0.7, "formation_energy_eV_per_atom": -0.142, "structure_is_from": "the Materials Project"}, {"formula": "MgAl2", "space_group": "P6_3/mmc", "share_of_atoms": 0.3, "formation_energy_eV_per_atom": -0.012, "structure_is_from": "the Materials Project"}], "energy_above_that_mixture_meV_per_atom": 69}, "structure": {"cell": {"a": 5.523, "b": 8.356, "c": 8.76}, "sites": [["Mg", "4e", 0.2528, 0, 0], ["Mg", "8l", 0, 0.3198, 0.1785], ["Ga", "4i", 0, 0, 0.2695], ["Al", "4h", 0, 0.1891, 0.5]], "relaxed_in": "r²SCAN", "before_relaxation": {"source": "a calculated one from the Alexandria database", "space_group": "P-1", "cell": {"a": 5.73, "b": 6.078, "c": 6.884, "alpha": 84.43, "beta": 68.11, "gamma": 67.33}, "sites": [["Mg", "2i", 0.2083, 0.0001, 0.0983], ["Mg", "2i", 0.2148, 0.7036, 0.5028], ["Mg", "2i", 0.2649, 0.5037, 0.9553], ["Ga", "2i", 0.4047, 0.2481, 0.2878], ["Al", "2i", 0.2217, 0.1857, 0.6847]]}}, "notes_on_the_results": {"notes": ["The crystal's relaxation moved far from the starting structure.", "The crystal's relaxation began in space group P-1 with 10 atoms in the primitive cell, and ended within 0.03 Å of the higher symmetry of space group Immm.", "No moments survive from a start with parallel spins."]}, "run_times": {"relaxation_and_ground_state": ["The learned potential PET-MAD, first guess at the structure, which DFT may not use (10 atoms): 11 s on 4 vCPUs (Intel Xeon).", "r²SCAN single point (10 atoms, 48 k-points, spin-polarised): 19 s on 4 vCPUs (Intel Xeon).", "r²SCAN single point, 2 runs (10 atoms, 210 k-points, light settings): 14 s and 23 s (spin-polarised) on 16 vCPUs (Intel Xeon).", "r²SCAN relaxation, 3 runs (10 atoms): from 10 s (210 k-points, 7 steps) to 58 s (504 k-points, 5 steps) on 16 vCPUs, summing to 1.7 min.", "r²SCAN single point with band energies (10 atoms, 252 k-points, bands at 574 k-points): 11 s on 16 vCPUs (AMD EPYC).", "Together these used 41 vCPU-minutes."]}}